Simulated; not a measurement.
{"formula": "Nb2V3Fe", "space_group": "P6_3/mmc", "property": "relaxed structure and formation energy", "method": {"name": "r²SCAN", "program": "dft", "known_error": "On magnetic metals in our tests, it missed measured formation enthalpies by 0.08 eV per atom and volumes by 2% on average. Its competing phases and elements may have used any of our builds. Put on one zero, their energies agreed within 0.13 meV per atom in nine of ten, but about one magnetic run in fifty ended in another state."}, "notes": ["A learned potential took the relaxation's first steps, and DFT finished it. No distortion of lower symmetry was looked for, except any that an order of spins or orbitals brings, so the crystal may be unstable against one.", "The hull is built from a list of measured and predicted phases of these elements, in the same method. Most of those were relaxed by a learned potential and then loosely by DFT, which in a few left the potential's cell as it was.", "In our tests the cohesive energies of 22 transition metals missed by 0.4 eV per atom on average, and a compound carries its elements' errors in proportion.", "The states at the Fermi level are averaged over about 0.1 eV.", "The formation energy is relative to bcc Nb, bcc V and ferromagnetic bcc Fe.", "r²SCAN puts the magnetic metals Cr, Fe and Co too low in energy beside many of their compounds, so one that has been made can seem unstable, most of all where that element is among its competing phases. In our tests, the formation energies of CoSb, Co₂P, Zr₂Co, HfCo₂, FeGe, FeSi and Cr₃Si lay about 0.1 to 0.2 eV per atom above measured ones, but those of Pt's alloys with Cr or Fe (CrPt₃, FePt, FePt₃ and Fe₃Pt) lay about as far below.", "r²SCAN can give a metal moments that are too large, or that the real one lacks, and can choose the wrong order."], "values": {"formation_energy_eV_per_atom": -0.071, "energy_above_hull_meV_per_atom": 0, "cohesive_energy_eV_per_atom": 5.33, "band_gap_eV": 0.0, "states_at_fermi_level_per_eV_per_atom": 0.74, "unenhanced_sommerfeld_coefficient_mJ_per_K2_per_mol_of_atoms": 1.75, "density_g_per_cm3": 7.46, "volume_Å3_per_atom": 14.63, "magnetic_order": "ferromagnetic", "kind_of_order_is_decided_in_this_method": true, "net_moment_μB_per_formula_unit": 0.84, "dimensions_of_bonding": 3, "is_polar": false, "nearest_neighbours_Å": {"V–V": 2.48, "V–Fe": 2.49, "Nb–V": 2.87}, "neighbours": {"Nb": "9 V (3 at 2.87 and 6 at 2.95 Å), 3 Fe at 2.93 Å and 4 Nb (3 at 3.04 and 1 at 3.09 Å)", "V": "4 V (2 at 2.48 and 2 at 2.53 Å), 2 Fe at 2.49 Å and 6 Nb (2 at 2.87 and 4 at 2.95 Å) [icosahedron]", "Fe": "6 V at 2.49 Å and 6 Nb at 2.93 Å [icosahedron]"}, "lowest_mixture_of_other_formulas": [{"formula": "NbV2", "space_group": "P6_3/mmc", "share_of_atoms": 0.625, "formation_energy_eV_per_atom": -0.063, "structure_is_by_analogy": true}, {"formula": "VFe2", "space_group": "I4/mmm", "share_of_atoms": 0.25, "formation_energy_eV_per_atom": -0.127, "structure_is_by_analogy": true}, {"formula": "Nb", "share_of_atoms": 0.125}], "energy_above_that_mixture_meV_per_atom": 0}, "structure": {"cell": {"a": 5.016, "c": 8.055}, "sites": [["Nb", "4f", "1/3", "2/3", 0.0581], ["V", "6h", 0.8318, 0.6636, 0.25], ["Fe", "2a", 0, 0, 0]], "relaxed_in": "r²SCAN", "before_relaxation": {"source": "a calculated one from the Open Quantum Materials Database", "space_group": "P6_3/mmc", "cell": {"a": 4.978, "c": 8.085}, "sites": [["Nb", "4f", "1/3", "2/3", 0.0565], ["V", "6h", 0.8325, 0.665, 0.25], ["Fe", "2a", 0, 0, 0]]}}, "notes_on_the_results": {"notes": ["Another structure of this formula, one from Alexandria in space group R-3m, lies 2 meV per atom below the crystal, which counts as a tie, and has nearly the same volume.", "The relaxed crystal is itself among the listed phases, one from OQMD."]}, "run_times": {"relaxation_and_ground_state": ["The learned potential PET-OMat, first guess at the structure, which DFT may not use (12 atoms): 10 s on 4 vCPUs (Intel Xeon).", "r²SCAN single point, 7 runs (12 atoms): from 11 s (75 k-points, spin-polarised) to 38 s (320 k-points, spin-polarised, light settings) on 4 vCPUs (AMD EPYC), summing to 2.2 min.", "r²SCAN single point, 12 runs (spin-polarised): from 13 s (12 atoms, 320 k-points, light settings) to 2.0 min (24 atoms, 160 k-points, light settings) on 16 vCPUs (AMD EPYC), summing to 7.3 min.", "r²SCAN relaxation, 3 runs (spin-polarised, 5 steps): from 19 s (12 atoms, 320 k-points) to 47 s (24 atoms, 120 k-points) on 16 vCPUs (AMD EPYC), summing to 85 s.", "r²SCAN single point (12 atoms, 320 k-points, spin-polarised, light settings): 68 s on 4 vCPUs (AMD EPYC).", "r²SCAN single point with band energies (12 atoms, 600 k-points, bands at 125 k-points, spin-polarised): 24 s on 16 vCPUs (AMD EPYC).", "Together these used 2.7 vCPU-hours."]}}